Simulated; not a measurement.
{"step": "cyclo[C(CH2CH3)(SiH)CHCHCHCH]* → (EtCp)* + SiH*", "abbreviations": {"EtCp": "ethylcyclopentadienyl, C7H9"}, "face": "CsCl-type RuSi(110)", "about": "Part of a network of reactions for the thermal atomic layer deposition of RuSi on itself. The slab was cut from the crystal at rev-vdW-DF2's lattice (a = 2.931 Å), and is 6.3 Å thick, with its lowest 50% of atoms held and Ru and Si outermost. In rev-vdW-DF2 it had the lowest surface energy of 8 endings of 5 low-index faces that aren't polar, each in its smallest cell, at chemical potentials midway between those of the film's equilibria with its two neighbouring solids. In rev-vdW-DF2's tests of this slab with Cl, CO and an adatom, a finer k-mesh than the energies' moved an energy of adsorption by up to 0.03 eV (1.5%), a wider cell (where the site was the same) by 0.02 eV (1.1%), and more held layers by 0.04 eV (2.2%), where the percentages are of those energies' mean size. The film is taken to be this form of the crystal, though it may grow in another, or be amorphous.", "method": "Plane-wave PAW DFT in our DFT code. rev-vdW-DF2 made the structures and vibrations, from starts that learned potentials proposed, and r²SCAN+rVV10, optB88-vdW and RPBE are single points on those structures. optB88-vdW is close kin to rev-vdW-DF2, so their agreement shows little, and RPBE has no dispersion, so it binds large fragments too weakly. A star marks what is adsorbed. Each fragment is alone in its cell on a clean face, where a film that grows is crowded and rough. Energies are electronic, with no zero-point energy unless they say so. The slab is Ru32Si32, with its lowest 32 atoms held, in a cell of 0.97 nm² by 25 Å, with a dipole correction. Its k-mesh is 2×2 shifted for structures and 3×3 for energies, which are extrapolated from a Gaussian smearing of 0.2 eV. Each energy had a search for lower electronic states. rev-vdW-DF2's also tested for a magnet, and the other methods have spin only where it found one. Wavenumbers are with the slab held still, so by the reduced mass the stretch of a bond to one of its atoms is too low, by up to about half where that atom is much the lighter. Reactants and products are each at their lowest found, and apart, from runs that aren't among those timed here. Atoms count as bonded within 1.22 times the sum of their covalent radii plus 0.1 Å, and hollows of different stacking aren't told apart.", "search": "The learned potential PET-MAD began 18 scans and 40 guesses with the bonds half made, and refined the lowest, which it also tried at 24 other places. Another learned potential climbed from 32 copies of the lowest tops. DFT tried 4 of the lowest paths, and a lower one may exist. Moves between sites and conformers are taken to be faster than the step. One calculator jumped between all these structures, which is the likely cause of any warning on its trajectory's energy.", "known_errors": ["Against 15 barriers of small molecules on Ru, Rh, Ir and NiAl, derived from measurements (three are those of functionals that match molecular beams, one of them RPBE), the mean absolute error was 0.41 eV (46% of the mean size) in rev-vdW-DF2, 0.50 (55%) in r²SCAN+rVV10, 0.35 (39%) in optB88-vdW and 0.16 (18%) in RPBE. On average rev-vdW-DF2 put the 7 from the gas 0.56 eV (77%) too low, the 5 splittings on the surface 0.29 eV (31%) too low and the 3 recombinations 0.28 eV (22%) too high. In rev-vdW-DF2, 29 differences between them of over 0.2 eV (0.87 on average) were 58% off, and 86% had the right sign. So rev-vdW-DF2 missed our pass mark (0.2 eV and 25%, with differences under 50% off and 85% right in sign). RPBE met it. Trends between faces are barely tested. No measured case had a halogen, a precursor or a large ligand, or was on Mo or a silicide.", "A random 162 steps were searched again on PET-MAD alone, about three times as hard and from another seed. In rev-vdW-DF2 its top was over 0.1 eV lower (about 14% of a typical barrier) in 24, and that much higher in 11. Only 10 of the lower ones were converged saddles that lead to the products, and those were at most 0.5 eV lower.", "As a test of the program alone, VASP made r²SCAN+rVV10 single points on the same structures for 1099 steps of smaller fragments without spin. Its barriers differed from our DFT code's by a mean 0.004 eV (0.6% of their mean size), and by at most 0.03."], "outcome": "The top is a saddle that was converged on DFT's forces, with a negative curvature along its mode. DFT relaxations from its two sides gave the structures before and after it. Those could stop at 0.05 eV/Å, so either may be a shelf and no true minimum.", "top_above_the_reactants_eV": {"rev-vdW-DF2": 0.7, "r²SCAN+rVV10": 0.72, "optB88-vdW": 0.64, "RPBE": 0.63, "range": "0.09 eV, 13% of their mean size (0.08 eV without RPBE)"}, "reaction_energy_eV": {"rev-vdW-DF2": 0.26, "r²SCAN+rVV10": 0.25, "optB88-vdW": 0.26, "RPBE": 0.4, "range": "0.15 eV, 51% of their mean size (0.01 eV without RPBE)", "signs": "agree"}, "rates": {"about": "By transition-state theory, at kT/h over the highest in free energy of the top and the two sides, with no tunnelling, diffusion or count of equivalent paths. Where two fragments meet, a constant is per site, and is to be multiplied by both coverages. The adsorbate's atoms vibrate harmonically on a rigid slab, with imaginary modes and those under 50 cm⁻¹ raised to that, which understates the entropy of what is loosely bound.", "°C": [200, 300, 400], "forward": {"rev-vdW-DF2_zero_point_change_to_the_top_eV": -0.05, "rev-vdW-DF2_prefactor_over_the_top_at_300_°C_per_s": "3.2e+13", "log10_rate_constant_per_s": {"rev-vdW-DF2": [6.5, 7.8, 8.7], "r²SCAN+rVV10": [6.3, 7.6, 8.5], "optB88-vdW": [7.2, 8.4, 9.2], "RPBE": [7.3, 8.4, 9.2], "range": [1.0, 0.8, 0.7], "range_without_RPBE": [0.9, 0.8, 0.7]}}, "backward": {"rev-vdW-DF2_zero_point_change_to_the_top_eV": 0.01, "rev-vdW-DF2_prefactor_over_the_top_at_300_°C_per_s": "1.2e+13", "log10_rate_constant_per_s": {"rev-vdW-DF2": [8.3, 9.2, 9.8], "r²SCAN+rVV10": [7.9, 8.8, 9.5], "optB88-vdW": [8.9, 9.7, 10.2], "RPBE": [10.4, 10.9, 11.3], "range": [2.5, 2.1, 1.8], "range_without_RPBE": [1.0, 0.9, 0.7]}}}, "in_rev-vdW-DF2": {"apart": {"cyclo[C(CH2CH3)(SiH)CHCHCHCH]*": "Si to 2 Ru and 1 Si; C to 1 Ru (×4)", "(EtCp)*": "C to 1 Si; C to 1 Ru (×4)", "SiH*": "Si to 2 Ru and 1 Si"}, "along_the_path": {"before": {"eV_against_the_top_on_the_structures_mesh": -0.66, "parting_C8–Si9_Å": 1.99, "bonded": "Si to 2 Ru and 1 Si; C to 1 Ru (×4)"}, "top": {"eV_against_the_top_on_the_structures_mesh": 0.0, "parting_C8–Si9_Å": 2.53, "bonded": "Si to 2 Ru and 1 Si; C to 1 Ru (×3)"}, "after": {"eV_against_the_top_on_the_structures_mesh": -0.03, "parting_C8–Si9_Å": 2.93, "bonded": "Si to 2 Ru and 2 Si; C to 1 Ru (×3)"}}, "at_the_top": {"bonds_to_the_slab_Å": {"Si9–Ru(s)": [2.36, 2.38], "Si9–Si(s)": [2.64], "C13–Ru(s)": [2.35], "C15–Ru(s)": [2.32], "C17–Ru(s)": [2.4]}, "own_bonds_Å": {"C1–C5": 1.53, "C5–C8": 1.52, "Si9–H10": 1.5, "C8–C11": 1.41, "C11–C13": 1.44, "C13–C15": 1.48, "C8–C17": 1.48, "C15–C17": 1.43}, "bader_charge_e": 0.15, "bader_charges_e": {"C1": 0.02, "C5": 0.06, "C8": -0.14, "Si9": 1.1, "C11": -0.08, "C13": -0.14, "C15": -0.12, "C17": -0.12}, "work_function_eV": {"clean": 5.14, "with_it": 4.1}, "d_band_centre_of_the_bonded_atoms_when_clean_eV": -1.33, "largest_move_of_a_slab_atom_Å": 0.19, "wavenumbers_cm-1": "111i 67 75 105 114 141 174 194 222 245 281 343 362 398 491 553 583 625 668 688 755 770 797 827 860 894 950 962 997 1033 1041 1050 1153 1195 1244 1274 1282 1314 1336 1369 1418 1430 1441 1445 2053 2896 2938 2977 3005 3014 3047 3064 3090 3100", "structure_Å": "C1 0.00 0.00 3.80; H2 -0.04 0.61 4.72; H3 0.98 0.17 3.32; H4 -0.76 0.38 3.10; C5 -0.22 -1.48 4.13; H6 -1.21 -1.63 4.59; H7 0.52 -1.77 4.91; C8 -0.01 -2.46 2.99; Si9 -2.13 -1.82 1.77; H10 -2.74 -1.62 3.13; C11 -0.58 -3.74 2.88; H12 -1.53 -4.05 3.34; C13 0.32 -4.66 2.23; H14 0.31 -5.71 2.54; C15 1.59 -3.91 2.09; H16 2.55 -4.39 2.28; C17 1.33 -2.54 2.37; H18 2.11 -1.83 2.64; Si(s) -0.71 -2.88 -0.18; Ru(s) -3.22 -2.85 -0.07; Ru(s) -1.59 -0.47 -0.08; Ru(s) 0.14 -5.23 -0.04; Ru(s) 1.75 -2.85 0.03"}}, "run_times": ["a search for a fragment's poses with the learned potential PET-MAD (82 atoms): 524 s on 16 vCPUs (Intel Xeon).", "a search for a step's saddles with the learned potential PET-MAD (82 atoms): 746 s on 16 vCPUs (AMD EPYC).", "rev-vdW-DF2 search for a saddle and its ends in our DFT code, with the learned potential PET-MAD choosing the steps, 2 runs (82 atoms): 860 to 1,091 s each on 16 vCPUs (Intel Xeon).", "rev-vdW-DF2 relaxation of a slab in our DFT code (64 atoms): 22 s on 16 vCPUs (AMD EPYC).", "rev-vdW-DF2 single point on a slab in our DFT code, with a search for lower electronic states, 3 runs (64 to 82 atoms): 13 to 353 s each on 16 vCPUs (AMD EPYC).", "r²SCAN+rVV10 single point on a slab in our DFT code, with a search for lower electronic states, 2 runs (64 to 82 atoms): 79 to 155 s each on 16 vCPUs (AMD EPYC).", "optB88-vdW single point on a slab in our DFT code, with a search for lower electronic states, 2 runs (64 to 82 atoms): 22 to 48 s each on 16 vCPUs (AMD EPYC).", "RPBE single point on a slab in our DFT code, with a search for lower electronic states, 2 runs (64 to 82 atoms): 19 to 30 s each on 16 vCPUs (AMD EPYC).", "searches for saddles and their ends with a learned potential, and not DFT (82 atoms): 8 s on one shared H100.", "rev-vdW-DF2 force constants of an adsorbate by finite differences in our DFT code, 3 runs (82 atoms): 720 to 1,348 s each on 16 vCPUs (Intel Xeon)."]}